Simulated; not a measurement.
{"formula": "Mo3Se2S4", "space_group": "P3m1", "property": "refractive index and optical absorption", "method": {"name": "r²SCAN+rVV10 by independent particles, moved to HSE06's gap, without excitons, local fields, phonons or spin–orbit coupling", "program": "dft", "known_error": "In our tests on 54 crystals with direct gaps over 1.2 eV, it missed the refractive index measured below the gap by 3% on average, while Abbe numbers were about a quarter too high, and absorption near the edge was often only half the measured."}, "notes": ["Local fields would lower the index and the absorption most for light polarised perpendicular to its layers. In our tests on four layered semiconductors, that index less the one within the layers was 0.2 to 0.6 too high, so a large birefringence may be half the real one, and a small one many times too small or of the wrong sign.", "The onsets share the error of HSE06's gap. In our tests on 150 semiconductors to which it gave 1 to 4 eV, HSE06 missed the measured gap by 0.3 eV on average, and was up to about 1 eV too narrow in ionic ones."], "caution": "Some of these results are doubtful; see the notes after them.", "structure": {"cell": {"a": 3.214, "c": 19.581}, "sites": [["Mo", "1a", 0, 0, 0], ["Mo", "1a", 0, 0, 0.3572], ["Mo", "1b", "1/3", "2/3", 0.673], ["Se", "1b", "1/3", "2/3", 0.0863], ["Se", "1b", "1/3", "2/3", 0.9137], ["S", "1a", 0, 0, 0.5942], ["S", "1a", 0, 0, 0.7518], ["S", "1b", "1/3", "2/3", 0.2785], ["S", "1b", "1/3", "2/3", 0.436]], "relaxed_in": "r²SCAN+rVV10", "starting_structure": "a calculated one from the Alexandria database"}, "values": {"refractive_index_at_long_wavelengths": 3.48, "electronic_permittivity": 12.1, "refractive_index_at_589_nm": 4.38, "refractive_index_at_589_nm_by_polarisation": {"across c": 4.87, "along c": 3.2}, "birefringence_at_long_wavelengths": 0.817, "birefringence_at_589_nm": 1.675, "abbe_number": null, "onset_of_direct_absorption_at_1_per_μm_eV": 1.89, "onset_above_band_gap_eV": 0.7, "onset_of_direct_absorption_at_10_per_μm_eV": 2.13, "direct_absorption_at_589_nm_per_μm": 9.0, "efficiency_of_an_ideal_solar_cell_0.5_μm_thick_by_direct_absorption_percent": 14.5}, "ground_state": {"method": "r²SCAN+rVV10", "program": "dft", "energy_above_hull_meV_per_atom": 20, "magnetic_order": "none"}, "notes_on_the_results": {"notes": ["Every transition is moved up by 0.27 eV, which makes the least direct gap 1.19 eV, as in HSE06. That is also its band gap.", "The transition across r²SCAN+rVV10's least direct gap, at H, is forbidden or nearly so: its Kane energy 2|p|²/m is under 0.01 eV. The first transition at that point whose mean Kane energy is 1 eV or more lies 0.73 eV higher.", "Direct absorption that is under 1 per μm, but can still matter in a thick piece, begins at the least direct gap of 1.19 eV.", "Some polarisation reaches 1 per μm at 1.89 eV, and at 2.42 eV all of them do, a spread of 0.54 eV. By axis, it is first reached at 1.89 eV across c and 2.42 eV along c.", "Up to 8 eV, the mean ε₂, smoothed, has peaks of 19 at 3.1 eV and 13 at 5.7 eV.", "Light of 589 nm lies above the direct gap, so the index there is the real part of a complex one, which we haven't tested and which can change fast with the wavelength. The mean index rises by 0.2740 from 656 to 486 nm, for an Abbe number of 12.4, which doesn't count, since the crystal absorbs at or near those wavelengths.", "Sunlight (AM1.5G) offers 40.7 mA/cm² above the band gap of 1.19 eV, of which a film 500 nm thick on a mirror, with no reflection at its front, absorbs 18.1. With only the radiative loss of a perfect absorber with that gap, a film's efficiency would be 14.5%.", "The remaining notes are on the crystal's structure and ground state.", "At its size, the gap in r²SCAN+rVV10 is typically 20 to 40% too narrow, by our tests, and can be under half the real one."]}, "run_times": {"this_property": ["HSE06 single point with band energies (9 atoms, 144 k-points, bands at 4 k-points): 63 s on 16 vCPUs (AMD EPYC).", "HSE06 single point (9 atoms, 144 k-points): 77 s on 16 vCPUs (AMD EPYC).", "r²SCAN+rVV10 single point with independent-particle optics, 2 runs (9 atoms, 225 k-points): 37 s (1 k-point for the optics, 29 empty bands) and 3.5 min (50 empty bands) on 4 vCPUs (AMD EPYC).", "Together these used 54 vCPU-minutes."]}}